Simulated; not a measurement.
{"formula": "ZnInAlO4", "space_group": "Cmcm", "property": "point defect", "of": {"defect": "Sc on Zn's site"}, "method": {"name": "HSE06 supercell at one k-point, with the atoms held where r²SCAN left them after a search in PBEsol, and corrected for its size", "program": "VASP 6.6.1, with our DFT code for the band gap and the permittivities, and pydefect 0.10.1 for the correction", "known_error": "Twenty donors' levels were 0.13 eV from measured ones on average, but the eight deeper than 0.1 eV were 0.3 off and the worst 1.2."}, "notes": ["Charges from +1 to −1 were calculated, in a supercell of 84 atoms whose images lie 9.7 Å apart. There, at one mean-value k-point, away from Γ, VASP relaxed eleven defect structures with PBEsol, and then, with r²SCAN, the best at each charge that the defect held. A relaxation stops, often at its first step in the second functional, once it is predicted to gain under 4 meV more in the first or 8 meV in the second, and that gain is counted. One that runs out of steps may have up to 50 meV left. The size correction (after Kumagai and Oba) uses a static permittivity of 8.0 to 18.5 by axis.", "Only the nearest neighbours are listed, so longer bonds may be left out.", "The remaining notes are on the crystal's structure and ground state.", "The gap of an oxide of Zn, Cd, In or tetravalent Sn in r²SCAN is often half the real one."], "caution": "Some of these results are doubtful; see the notes after them.", "structure": {"cell": {"a": 5.771, "b": 8.797, "c": 6.348}, "sites": [["Zn", "4c", 0, 0.3353, 0.25], ["In", "4a", 0, 0, 0], ["Al", "4c", 0, 0.6494, 0.25], ["O", "8f", 0, 0.2409, 0.5213], ["O", "8g", 0.2355, 0.5143, 0.25]], "relaxed_in": "r²SCAN", "starting_structure": "a calculated one from the Alexandria database"}, "values": {"host_band_gap_eV": 3.33, "stable_charges": [1, 0], "transition_levels": [{"charges": "+1/0", "above_valence_band_eV": 3.3, "below_conduction_band_eV": 0.03, "kind": "shallow donor"}]}, "ground_state": {"method": "r²SCAN", "program": "our DFT code", "energy_above_hull_meV_per_atom": 92, "magnetic_order": "none"}, "notes_on_the_results": {"notes": ["VASP then ran HSE06 on two of the defect's structures and on the perfect cell, with the atoms held. Those are the states that were stable in r²SCAN or might become so, with any other spin that lay lowest in PBEsol but that neither of the two could hold, and the hybrid hasn't tested any other charge. The valence-band top is the perfect cell's highest level, moved by r²SCAN's step from its k-point to the true top, and the gap of 3.3 eV is HSE06's by our DFT code.", "As the Fermi level rises through the gap, the defect's charge goes from +1 to 0. (+1/0) is shallow: no deeper state of its electron was found, and a hydrogen-like model with a calculated band mass of 0.29 free-electron masses binds it by roughly 0.034 eV. No negative state was found to be stable in the gap.", "Counting from the valence-band top, the study from r²SCAN's energies, in the same gap, has (+1/0) shallow, about 0.034 eV from the conduction-band bottom by a hydrogen-like model.", "At a charge of +1, it has 4 O at 1.98 to 2.16 Å, where Zn had 4 O at 1.91 to 2.08 Å, and lies 0.3 Å off the site.", "In HSE06 some of the charge is in a band at a charge of 0, so that state is left out.", "Where Sc has a partly filled d or f shell, its levels are less sure, since its structures and spins come from semilocal functionals, and a hybrid too can misplace such a shell. At a charge of −1 the extra electrons spread widely from each of the search's usual starting structures that settled in PBEsol, whose conduction band lies too low. So four distorted starting structures were relaxed again at a k-point where that band lies 0.95 eV higher. None gave a settled structure with those electrons localised in the gap. A DX centre isn't ruled out.", "These further numbers aren't settled. A state at a charge of 0 isn't counted, since some of the charge is in a band. If it is counted, then by HSE06's own states, at +1 and 0, (+1/0) lies 0.57 eV inside the conduction band. The energy of so spread an electron depends on the cell. At its one k-point, the perfect crystal's lowest empty level lies 0.84 eV above the conduction-band bottom, and the electron gains up to 0.14 eV by exchange with itself.", "A shallow level's depth isn't the hybrid's own, since the model takes its mass and permittivity from the study in r²SCAN. HSE06 often makes so wide a gap too narrow, by a few tenths of an eV or, in the widest, by over 2 eV, so levels may lie further from one edge or both than is given, and one just inside the true gap may be missed."]}, "run_times": {"this_property": ["Our DFT code, r²SCAN single point (14 atoms, 60 k-points): 17 s on 4 vCPUs (Intel Xeon).", "Our DFT code, HSE06 single point (14 atoms, 64 k-points): 25 s on 16 vCPUs (AMD EPYC).", "Our DFT code, r²SCAN single point with band energies (14 atoms, 180 k-points, bands at 4 k-points): 10 s on 4 vCPUs (Intel Xeon 6975P-C).", "Our DFT code, r²SCAN DFPT Γ-point phonons, permittivity and Born charges with their ground state (14 atoms, 90 k-points, further k-points of its own for the field's response): 3.3 min on 4 vCPUs (Intel Xeon Platinum 8375C).", "pydefect, finite-size charge corrections, 15 runs: 2 to 3 s each on 4 vCPUs (AMD EPYC), summing to 35 s.", "Its runs, timed or not, include those on the perfect crystal, and the semilocal search for the defect's structures."]}}